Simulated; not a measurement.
{"formula": "PtAs2", "space_group": "Pa-3", "property": "relaxed structure and ground state", "method": {"name": "vdW-DF2", "program": "VASP 6.6.1", "in_general": "The crystal is relaxed with density functional theory in VASP, a plane-wave PAW code, using vdW-DF2, a nonlocal van der Waals functional, with spin. DFT starts from a learned potential's guess (PET-MAD or PET-OMat) where that lies near the starting structure, and from the starting structure too where the guess goes far. A few collinear magnetic orders are tried wherever a moment survives, and the relaxation keeps the starting symmetry unless such an order lowers it. All this is at 0 K, for perfectly ordered crystals, without zero-point energy, spin–orbit coupling or a Hubbard U. VASP gives the energies, forces and stresses, and our own optimiser moves the atoms and the cell, with the stress corrected for the finite cutoff."}, "structure": {"cell": {"a": 6.294}, "sites": [["Pt", "4a", 0, 0, 0], ["As", "8c", 0.3847, 0.3847, 0.3847]], "relaxed_in": "vdW-DF2", "starting_structure": "a measured one from the Crystallography Open Database", "before_relaxation": {"space_group": "Pa-3", "cell": {"a": 5.967}, "sites": [["Pt", "4a", 0, 0, 0], ["As", "8c", 0.383, 0.383, 0.383]]}}, "values": {"volume_Å3_per_atom": 20.78, "density_g_per_cm3": 9.19, "formation_energy_eV_per_atom": -0.366, "band_gap_eV": 0.0, "magnetic_order": "none"}, "measured": ["Measured at an unlisted temperature: a = 5.967 Å (Stassen and Heyding, Canadian Journal of Chemistry, 1968; COD 9012408). The relaxed volume is 17.4% larger. In the measured cell, the relaxed fractional coordinates put every atom within 0.02 Å of its measured place."], "notes_on_the_results": {"notes": ["Relaxed PtAs₂: space group Pa-3, 12 atoms in the primitive cell, 20.78 Å³ per atom, 9.19 g/cm³", "Neighbours: Pt has 6 As at 2.63 Å [PtAs₆ octahedron, angles 86 to 94°]. As has 1 As at 2.51 Å and 3 Pt at 2.63 Å.", "Formation energy: −0.366 eV per atom, from fcc Pt (space group Fm-3m) and grey As (space group R-3m).", "Magnetism: no moments. No lower state came from starting with parallel spins.", "Band gap (vdW-DF2): none, as the valence and conduction bands overlap, by at least 0.41 eV. The density of states at the Fermi level, averaged over about 0.1 eV, is 0.08 per eV per atom."]}, "run_times": {"this_calculation": ["VASP, vdW-DF2 single point, 4 runs (12 atoms): from 38 s (3×3×3 k-mesh, spin-polarised, light settings) to 95 s (5×5×5 k-mesh, spin-polarised, light settings) on 16 vCPUs, summing to 4.2 min.", "The learned potential PET-OMat, finite-difference Hessian to precondition DFT's relaxation, 2 runs (12 atoms): 8 to 11 s each on 4 vCPUs (AMD EPYC).", "VASP, vdW-DF2 relaxation, 2 runs (12 atoms): 1.9 min (5×5×5 k-mesh, 3 steps) and 2.5 min (54 k-points, 4 steps) on 16 vCPUs (AMD EPYC).", "VASP, vdW-DF2 single point with band energies (12 atoms, 250 k-points, bands at 158 k-points): 5.4 min on 16 vCPUs (AMD EPYC).", "Together these used 3.7 vCPU-hours."]}}